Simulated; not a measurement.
{"formula": "Sc3MnNi8", "space_group": "R3m", "property": "electric field gradients and quadrupole couplings", "method": {"name": "r²SCAN", "program": "our DFT code", "known_error": "In our tests on 74 crystals, none a known magnet or with a U, 83 quadrupole couplings lay typically 10% from the measured ones, but small ones can be far off, and in four salts with nearly degenerate d orbitals Fe's Mössbauer splittings were mostly 1.6 to 3 times too large."}, "notes": ["The gradients are for atoms at rest. Vzz is the tensor's principal value of largest size. A coupling is the size of eQVzz/h, for the isotope's tabulated quadrupole moment Q (Stone, IAEA, INDC(NDS)-0833, 2021). A site's number counts its element's sites in the structure's order.", "The gradient at Ni1, Ni2, Ni3 and Ni4 is less sure than the known error says. In our repeats of gradients over 0.3 × 10²¹ V/m² that passed our other checks, our DFT code's and VASP's sizes differed by over a quarter at 17 of 48 sites of Ni and 12 of 44 of Ir, against 4% of all others.", "The gradients are those of the magnetic state, whose order, uneven filling of the orbitals or slight distortion can give a site a gradient or an asymmetry that the structure's symmetry forbids. Where it makes a site's atoms differ, the largest is given. An NQR line leaves out the hyperfine field of that order, which would split it.", "The remaining notes are on the crystal's structure and ground state.", "r²SCAN can give a metal moments that are too large, or that the real one lacks, and can choose the wrong order."], "caution": "Some of these results are doubtful; see the notes after them.", "values": {"sites": {"Sc1": {"Vzz_1e21_V_per_m2": 0.34, "asymmetry": 0.0, "Vzz_axis": "along c (towards a neighbouring Sc)", "isotope": "45Sc", "quadrupole_coupling_size_MHz": 1.81, "highest_NQR_line_MHz": 0.388}, "Sc2": {"Vzz_1e21_V_per_m2": -0.01}, "Sc3": {"Vzz_1e21_V_per_m2": 0.18, "asymmetry": 0.0, "Vzz_axis": "along c (towards a neighbouring Mn)", "isotope": "45Sc", "quadrupole_coupling_size_MHz": 0.935, "highest_NQR_line_MHz": 0.2}, "Mn": {"Vzz_1e21_V_per_m2": -0.29, "asymmetry": 0.0, "isotope": "55Mn", "quadrupole_coupling_size_MHz": 2.32, "highest_NQR_line_MHz": 0.697}, "Ni1": {"Vzz_1e21_V_per_m2": -2.76, "asymmetry": 0.0, "isotope": "61Ni", "quadrupole_coupling_size_MHz": 10.8, "highest_NQR_line_MHz": 5.4}, "Ni2": {"Vzz_1e21_V_per_m2": -4.09, "asymmetry": 0.0, "isotope": "61Ni", "quadrupole_coupling_size_MHz": 16.0, "highest_NQR_line_MHz": 8.02}, "Ni3": {"Vzz_1e21_V_per_m2": -3.89, "asymmetry": 0.36, "isotope": "61Ni", "quadrupole_coupling_size_MHz": 15.2, "highest_NQR_line_MHz": 7.79}, "Ni4": {"Vzz_1e21_V_per_m2": -3.46, "asymmetry": 0.3, "isotope": "61Ni", "quadrupole_coupling_size_MHz": 13.5, "highest_NQR_line_MHz": 6.88}}}, "structure": {"cell": {"a": 4.798, "c": 23.556}, "sites": [["Sc", "3a", 0, 0, 0], ["Sc", "3a", 0, 0, 0.1281], ["Sc", "3a", 0, 0, 0.51], ["Mn", "3a", 0, 0, 0.6317], ["Ni", "3a", 0, 0, 0.3166], ["Ni", "3a", 0, 0, 0.8167], ["Ni", "9b", 0.1672, 0.8328, 0.3997], ["Ni", "9b", 0.1675, 0.8325, 0.9006]], "relaxed_in": "r²SCAN", "starting_structure": "a calculated one from the Alexandria database"}, "ground_state": {"method": "r²SCAN", "program": "our DFT code", "energy_above_hull_meV_per_atom": 0, "magnetic_order": "ferromagnetic"}, "notes_on_the_results": {"notes": ["At Mn, Ni1, Ni2, Ni3 and Ni4, a coarser mesh of k-points may change the gradient by up to a quarter, or by 0.04 × 10²¹ V/m² where it is small.", "At Sc2 the asymmetry comes out as 0.00, with Vzz along c (towards a neighbouring Sc), and 45Sc's coupling and highest NQR line as 0.061 and 0.013 MHz. Only Vzz is given as a value, and it shows only that the gradient is near zero, since in a metal so small a one may be mostly the k-mesh's noise."]}, "run_times": {"this_property": ["Our DFT code, r²SCAN single point with electric field gradients, 2 runs (12 atoms, spin-polarised): 78 s (784 k-points) and 92 s (1,323 k-points) on 16 vCPUs (AMD EPYC)."]}}